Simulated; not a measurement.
{"material": "amorphous As₂₇Ge₅Se₆₈", "family": "selector and phase-change alloys", "design": {"base": "Se", "second": "Ge", "second_percent": 5, "third": "As", "third_percent": 27, "fourth": null, "fourth_percent": 0}, "nominal_atomic_percent": {"As": 27.0, "Ge": 5.0, "Se": 68.0}, "method": "One cell of this glass, which learned potentials quenched from the melt and DFT then relaxed. One cell's values scatter about the glass's. The melts were cooled under a load, which was chosen to bring six trial glasses near their measured densities. So fast a quench leaves more disorder than a real glass has, and the composition may really crystallise or unmix. VASP then calculated the cells in r²SCAN+rVV10 at one k-point, without spin. A learned potential proposes how the ions follow a strain or a field, and directions in which it slides are pinned. That can leave one cell's modulus a fifth too high. The moduli are Voigt's averages, an upper bound. Neighbours are counted within 0.4 Å of the sum of their covalent radii but not across four-membered rings, and their means are over the atoms. The mean bond length averages each kind of bond's median. The formation energy is from the elements' crystals and molecules, with no correction. The electrons' responses are plain r²SCAN's. The spectrum is of independent electrons on a finer mesh, with the empty bands raised by HSE06's shift. Tauc's line is fitted where α is 100,000 to 400,000 per cm. The index is at 1550 nm, from that spectrum alone. The index leaves out the defects' absorption, below the Tauc gap or under 0.25 eV in r²SCAN. A nearly gapless cell's index can be a fifth from the others'.", "check_against_measurements": {"summary": "Against measurements on chalcogenide films and glasses, this method's mean error, and its root-mean-square error in a change, were: density 3% low and 4% (32 cases, and 1 with no value); Young's modulus 14% low and 20% (32 cases); index 7% high and 11% (18 cases); dielectric constant κ 4% high and 24% (8 cases, and 2 with no value); Tauc gap 22% low and 29% (27 cases). Over amorphous materials of all sorts, they were 1% high and 2% for 50 bond lengths, and 1% high and 13% for 53 coordination numbers. Between like materials the Tauc gap did no better than predicting no change. There were too few cases to judge dielectric constant κ. No formation energy or thermal conductivity was compared.", "properties": {"density": {"bar": "met", "least_change_taken_as_resolved": "10%"}, "Young's modulus": {"bar": "missed, with an error in a change of 20%, against a bar of 13% and 44% for predicting no change", "least_change_taken_as_resolved": "22%"}, "refractive index": {"bar": "missed, with an error in a change of 11%, against a bar of 3.5% and 22% for predicting no change", "least_change_taken_as_resolved": "13%"}, "mean bond length": {"bar": "missed, with an error in a change of 2.7% among films, against a bar of 2% and 22% for predicting no change", "least_change_taken_as_resolved": "4%"}, "mean coordination number": {"bar": "missed, with an error in a change of 13% (15% among films), against a bar of 10% and 69% for predicting no change", "least_change_taken_as_resolved": "17%"}}, "failed": {"Tauc gap, between like materials": "an error in a change of 29%, against a bar of 9% and 24% for predicting no change"}}, "atoms_in_the_cell": {"As": 28, "Ge": 5, "Se": 70}, "density_g_per_cm3": 4.277, "youngs_modulus_gpa": 11.446, "mean_coordination": 2.369, "mean_bond_length_angstrom": 2.41, "formation_energy_ev_per_atom": -0.053, "bulk_modulus_gpa": 10.422, "shear_modulus_gpa": 4.346, "failures": [], "structure_from_the_learned_potential": {"cubic_cell_side_angstrom": 14.476, "positions_angstrom": {"As": [[12.05, 1.395, 1.144], [13.525, 12.294, 7.3], [2.973, 3.541, 5.809], [9.92, 11.009, 10.04], [3.401, 6.313, 3.304], [6.156, 5.005, 1.362], [3.411, 8.089, 7.724], [11.218, 9.544, 3.8], [2.47, 12.127, 1.424], [6.571, 0.15, 0.326], [8.039, 9.211, 4.915], [11.524, 13.846, 10.063], [0.229, 7.518, 11.792], [8.415, 7.578, 14.027], [5.982, 9.89, 7.429], [4.274, 11.562, 5.02], [3.241, 7.587, 14.273], [11.245, 6.583, 1.782], [3.664, 13.71, 12.849], [7.091, 2.065, 11.644], [8.301, 0.928, 3.537], [13.518, 2.908, 12.775], [1.575, 0.602, 7.595], [9.326, 6.168, 6.593], [0.16, 2.825, 9.399], [8.866, 8.087, 8.173], [4.098, 1.181, 9.933], [13.438, 12.644, 0.353]], "Ge": [[3.76, 7.97, 10.998], [8.202, 2.996, 6.327], [7.06, 9.51, 11.897], [11.211, 2.627, 6.943], [11.2, 13.557, 3.709]], "Se": [[1.812, 12.934, 3.607], [0.12, 5.522, 0.192], [0.902, 8.365, 13.962], [5.967, 3.949, 12.628], [13.022, 9.268, 11.54], [9.001, 7.049, 4.387], [13.008, 0.563, 4.355], [11.965, 1.093, 13.22], [5.538, 5.232, 3.678], [10.449, 14.048, 1.487], [7.632, 7.209, 11.728], [6.207, 2.229, 9.418], [1.837, 4.588, 3.977], [6.48, 7.401, 0.969], [4.222, 2.572, 13.38], [0.149, 3.107, 0.419], [1.082, 9.355, 5.993], [3.383, 6.119, 12.394], [3.331, 9.954, 2.055], [7.252, 5.039, 7.053], [1.398, 12.778, 6.946], [11.056, 8.003, 11.389], [9.307, 13.855, 5.078], [6.375, 11.899, 6.125], [13.623, 12.698, 9.664], [12.088, 8.822, 1.641], [12.484, 11.599, 3.991], [12.686, 4.173, 10.006], [10.598, 12.479, 11.84], [12.842, 5.45, 3.265], [4.835, 1.706, 1.01], [4.878, 13.55, 10.791], [6.633, 1.666, 5.177], [4.719, 9.766, 12.258], [5.34, 10.638, 3.033], [0.791, 1.852, 11.502], [5.021, 7.033, 9.259], [2.137, 11.817, 12.613], [14.081, 0.14, 1.63], [5.351, 12.616, 14.185], [9.305, 1.939, 8.181], [12.449, 4.522, 7.682], [12.523, 0.671, 6.705], [0.172, 13.096, 12.781], [9.109, 2.887, 0.399], [10.142, 3.318, 4.932], [7.501, 11.102, 10.208], [10.071, 12.81, 8.438], [8.442, 4.397, 2.056], [9.6, 9.847, 6.702], [13.048, 6.912, 5.022], [4.953, 8.294, 5.865], [9.459, 4.45, 13.078], [1.648, 8.81, 10.296], [0.344, 11.051, 1.435], [3.861, 13.83, 4.352], [14.445, 8.63, 4.059], [10.932, 7.246, 9.159], [9.065, 10.394, 3.105], [2.081, 4.299, 9.414], [9.189, 3.186, 11.117], [1.819, 5.141, 7.231], [3.845, 10.412, 8.386], [1.36, 1.79, 5.493], [3.977, 0.573, 7.614], [12.317, 5.859, 14.196], [8.267, 9.996, 13.876], [6.906, 13.711, 2.509], [13.893, 9.87, 7.552], [3.041, 5.526, 1.06]]}}, "structure_relaxed_by_dft": {"cubic_cell_side_angstrom": 14.583, "positions_angstrom": {"As": [[12.093, 1.405, 1.147], [13.699, 12.357, 7.406], [3.077, 3.542, 5.858], [10.001, 10.914, 10.122], [3.516, 6.33, 3.249], [6.263, 5.04, 1.366], [3.384, 8.127, 7.802], [11.232, 9.644, 3.846], [2.347, 12.335, 1.423], [6.461, 0.223, 0.429], [8.094, 9.189, 5.017], [11.718, 13.789, 10.255], [0.351, 7.526, 11.873], [8.482, 7.594, 14.133], [5.96, 9.94, 7.484], [4.304, 11.508, 4.901], [3.263, 7.537, 14.41], [11.424, 6.596, 1.924], [3.613, 13.883, 12.903], [7.115, 2.163, 11.658], [8.328, 0.918, 3.571], [13.609, 2.94, 12.893], [1.539, 0.615, 7.582], [9.405, 6.149, 6.701], [0.315, 2.979, 9.481], [8.971, 8.082, 8.296], [4.078, 1.232, 9.965], [13.46, 12.795, 0.325]], "Ge": [[3.834, 8.066, 11.129], [8.241, 3.018, 6.365], [7.102, 9.585, 12.014], [11.276, 2.618, 6.971], [11.243, 13.691, 3.757]], "Se": [[1.684, 12.967, 3.66], [0.083, 5.515, 0.166], [0.949, 8.359, 14.089], [5.968, 3.998, 12.725], [13.163, 9.219, 11.639], [9.192, 7.074, 4.505], [13.075, 0.549, 4.444], [12.086, 1.06, 13.321], [5.626, 5.212, 3.684], [10.471, 14.173, 1.53], [7.638, 7.272, 11.841], [6.17, 2.354, 9.455], [1.906, 4.736, 4.124], [6.586, 7.452, 1.018], [4.266, 2.557, 13.447], [0.092, 3.1, 0.461], [1.188, 9.491, 5.988], [3.384, 6.165, 12.459], [3.288, 10.125, 1.89], [7.281, 5.083, 7.069], [1.43, 12.904, 6.912], [11.219, 7.923, 11.512], [9.344, 13.963, 5.126], [6.381, 11.863, 6.056], [13.904, 12.824, 9.758], [12.134, 8.885, 1.695], [12.487, 11.712, 4.029], [12.86, 4.251, 9.932], [10.881, 12.257, 11.944], [13.163, 5.576, 3.327], [4.718, 1.792, 1.061], [4.817, 13.695, 10.835], [6.674, 1.667, 5.235], [4.759, 9.861, 12.405], [5.345, 10.677, 2.861], [0.84, 1.994, 11.625], [5.09, 7.194, 9.352], [2.025, 12.044, 12.639], [14.098, 0.137, 1.691], [5.272, 12.792, 14.294], [9.357, 2.01, 8.244], [12.62, 4.493, 7.606], [12.555, 0.631, 6.794], [0.148, 13.433, 12.925], [9.152, 2.93, 0.352], [10.185, 3.313, 4.962], [7.581, 11.186, 10.339], [10.333, 12.732, 8.556], [8.578, 4.456, 2.013], [9.659, 9.851, 6.79], [13.187, 7.102, 5.048], [4.951, 8.276, 5.953], [9.455, 4.526, 13.136], [1.72, 8.96, 10.477], [0.251, 11.147, 1.286], [3.801, 13.787, 4.301], [14.504, 8.877, 4.104], [11.033, 7.203, 9.26], [9.042, 10.448, 3.217], [2.2, 4.504, 9.529], [9.218, 3.317, 11.147], [1.948, 5.168, 7.272], [3.777, 10.502, 8.326], [1.423, 1.827, 5.462], [3.953, 0.644, 7.643], [12.371, 5.87, 14.389], [8.358, 10.021, 13.973], [6.878, 13.825, 2.583], [14.196, 9.959, 7.656], [3.11, 5.436, 1.044]]}}, "run_times": ["melt and quench on a learned NEP in LAMMPS, and an anneal on PET-MAD-S 1.6, 6 runs (97 to 103 atoms): 691 to 1,163 s each on 4 vCPUs (AMD EPYC, Intel Xeon).", "r²SCAN+rVV10 relaxation in VASP, 6 runs (97 to 103 atoms): 729 to 2,267 s each on 16 vCPUs (AMD EPYC, Intel Xeon).", "r²SCAN response to a field in VASP, 2 runs (97 atoms): 2,152 to 2,658 s each on 16 vCPUs (AMD EPYC).", "r²SCAN+rVV10 force constants in VASP, 2 runs (97 atoms): 499 to 750 s each on 16 vCPUs (AMD EPYC, Intel Xeon).", "r²SCAN+rVV10 elastic constants in VASP, 6 runs (97 to 103 atoms): 673 to 1,186 s each on 16 vCPUs (AMD EPYC, Intel Xeon).", "HSE06 levels in VASP, 4 runs (97 to 103 atoms): 145 to 1,583 s each on 16 vCPUs (AMD EPYC, Intel Xeon).", "r²SCAN optical spectrum in VASP, 4 runs (97 to 103 atoms): 398 to 775 s each on 16 vCPUs (AMD EPYC, Intel Xeon).", "r²SCAN response to a field in VASP, with no result, 2 runs: 87 to 113 s each on 16 vCPUs (AMD EPYC, Intel Xeon)."]}